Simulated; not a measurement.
{"formula": "Zr5VAu2", "space_group": "P-4m2", "property": "magnetic moments under pressure", "method": {"name": "r²SCAN, from cells of slightly less and more volume with the shape and atoms relaxed, at 0 K", "program": "dft", "known_error": "In our tests of r²SCAN on three strongly magnetic metals, the net moment's fall with pressure was within 12% of the measured one in two of them, but three times too small in YFe₂, and in 29 crystals whose d ln m/d ln V was 1 or more, another meta-GGA found no magnetic order in half, and typically differed by a factor of two in the rest."}, "notes": ["The values leave out spin–orbit coupling.", "The remaining notes are on the crystal's structure and ground state.", "r²SCAN can give a metal moments that are too large, or that the real one lacks, and can choose the wrong order."], "values": {"log_moment_slope_with_log_volume": 1.5, "hydrostatic_bulk_modulus_GPa": 125}, "structure": {"cell": {"a": 5.414, "c": 5.457}, "sites": [["Zr", "1a", 0, 0, 0], ["Zr", "4k", 0.2468, 0.5, 0.2609], ["V", "1d", 0, 0, 0.5], ["Au", "2g", 0, 0.5, 0.7598]], "relaxed_in": "r²SCAN", "starting_structure": "a calculated one from the Open Quantum Materials Database"}, "ground_state": {"method": "r²SCAN", "program": "dft", "energy_above_hull_meV_per_atom": 31, "magnetic_order": "antiferromagnetic"}, "notes_on_the_results": {"notes": ["With 2% less and more volume (steps of 0.02 in ln V), and the shape and atoms relaxed, in the same magnetic order, the pressure changes by +2.61 and −2.40 GPa, which is a bulk modulus of 125 GPa. Each 1% of volume changes a by 0.32% and c by 0.36%.", "The integral of the spin density's size, which is 0.46 μB per atom, changes by −2.97% when squeezed and by +3.02% when stretched, so d ln m/d ln V is 1.50."]}, "run_times": {"this_property": ["r²SCAN relaxation in a fixed cell, 6 runs (16 atoms, 300 k-points, spin-polarised): from 1.8 min (2 steps) to 4.7 min (4 steps) on 16 vCPUs (Intel Xeon), summing to 18 min."]}}